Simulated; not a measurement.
{"formula": "C8H7CuO2S", "space_group": "Pc", "property": "relaxed structure and formation energy", "method": {"name": "r²SCAN+rVV10", "program": "dft", "known_error": "On molecular and organic crystals with hydrogen in our tests, none with a Hubbard U, it put 14 formation energies 0.1 eV per atom below their measured enthalpies, and made volumes 5% too small, on average. Its competing phases and elements may have used any of our builds. Put on one zero, their energies agreed within 0.13 meV per atom in nine of ten, but about one magnetic run in fifty ended in another state."}, "notes": ["The hull is built from a list of measured and predicted phases of these elements, in the same method. Most of those were relaxed by a learned potential and then loosely by DFT, which in a few left the potential's cell as it was.", "In our tests the cohesive energies of 22 transition metals missed by 0.4 eV per atom on average, and a compound carries its elements' errors in proportion.", "The formation energy leaves out zero-point energy, which matters with so much hydrogen.", "An organic compound can lie far above the hull and still keep, since its bonds change only over high barriers.", "The groups are judged by their atoms' distances, and leave out bonds to metals.", "A label such as H1 counts that element's sites, in the structure's order.", "The formation energy is relative to fcc Cu, H₂ molecules, graphite, O₂ molecules and orthorhombic S₈.", "Our list of phases has no other structure of this formula, so none was compared.", "r²SCAN+rVV10 puts Cu's and Ag's filled d levels too high, so such a compound's gap is typically 0.6 to 1.1 eV too narrow, and can close."], "structure": {"cell": {"a": 3.854, "b": 19.069, "c": 6.259, "beta": 125.39}, "sites": [["Cu", "2a", 0.0205, 0.0213, 0.0108], ["H", "2a", 0.0019, 0.4349, -0.0034], ["H", "2a", 0.1183, 0.2447, 0.2334], ["H", "2a", 0.2067, 0.3063, 0.9194], ["H", "2a", 0.2166, 0.1196, 0.3698], ["H", "2a", 0.3374, 0.4658, 0.3279], ["H", "2a", 0.3027, 0.1809, 0.0571], ["H", "2a", 0.7758, 0.4638, 0.1631], ["C", "2a", 0.0458, 0.438, 0.1842], ["C", "2a", 0.1104, 0.3577, 0.4913], ["C", "2a", 0.1585, 0.2829, 0.5677], ["C", "2a", 0.1601, 0.2302, 0.4137], ["C", "2a", 0.208, 0.2652, 0.8002], ["C", "2a", 0.2129, 0.1606, 0.4896], ["C", "2a", 0.2602, 0.1956, 0.8765], ["C", "2a", 0.2657, 0.1432, 0.723], ["O", "2a", 0.0763, 0.3664, 0.2674], ["O", "2a", 0.1032, 0.4057, 0.6163], ["S", "2a", 0.3613, 0.0554, 0.8407]], "relaxed_in": "r²SCAN+rVV10", "before_relaxation": {"source": "a measured one from the Crystallography Open Database", "space_group": "Pc", "cell": {"a": 3.966, "b": 19.103, "c": 6.423, "beta": 124.71}, "sites": [["Cu", "2a", 0, 0.0213, 0], ["H", "2a", 0.0891, 0.4328, 0.0439], ["H", "2a", 0.1241, 0.2385, 0.2698], ["H", "2a", 0.1967, 0.2979, 0.891], ["H", "2a", 0.2204, 0.1228, 0.3966], ["H", "2a", 0.2512, 0.4639, 0.3319], ["H", "2a", 0.3001, 0.1832, 0.0197], ["H", "2a", 0.7491, 0.4493, 0.1158], ["C", "2a", 0.0412, 0.4336, 0.1842], ["C", "2a", 0.1042, 0.3553, 0.4912], ["C", "2a", 0.1532, 0.2814, 0.5642], ["C", "2a", 0.1612, 0.2275, 0.4222], ["C", "2a", 0.2012, 0.2633, 0.7902], ["C", "2a", 0.2182, 0.1579, 0.4962], ["C", "2a", 0.2612, 0.1946, 0.8672], ["C", "2a", 0.2682, 0.1423, 0.7272], ["O", "2a", 0.0832, 0.3635, 0.2712], ["O", "2a", 0.1032, 0.4027, 0.6062], ["S", "2a", 0.35, 0.0534, 0.8357]]}}, "values": {"formation_energy_eV_per_atom": -0.216, "energy_above_hull_meV_per_atom": 202, "cohesive_energy_eV_per_atom": 5.0, "band_gap_eV": 1.27, "gap_is_direct": true, "least_direct_gap_eV": 1.27, "density_g_per_cm3": 2.04, "volume_Å3_per_atom": 9.87, "magnetic_order": "none", "covalent_groups_of_non_metals_per_formula_unit": {"C8H7O2S": 1}, "dimensions_of_bonding": 2, "is_polar": true, "nearest_neighbours_Å": {"H–C": 1.08, "C–O": 1.22, "C–C": 1.38, "C–S": 1.78, "Cu–S": 2.21}, "neighbours": {"Cu": "3 S (2 at 2.21 and 1 at 2.23 Å) [CuS₃ trigonal plane]", "H1, H2, H3, H4, H5, H6 and H7": "1 C at 1.08 to 1.09 Å", "C1": "3 H at 1.09 Å and 1 O at 1.44 Å", "C2": "2 O at 1.22 and 1.34 Å (124° apart) and 1 C at 1.48 Å", "C3": "3 C (2 at 1.40 and 1 at 1.48 Å)", "C4, C5, C6 and C7": "1 H at 1.08 to 1.09 Å and 2 C at 1.38 to 1.40 Å (C–C–C 119 to 121°)", "C8": "2 C at 1.39 Å (120° apart) and 1 S at 1.78 Å", "O1": "2 C at 1.34 and 1.44 Å (116° apart)", "O2": "1 C at 1.22 Å", "S": "1 C at 1.78 Å and 3 Cu (2 at 2.21 and 1 at 2.23 Å)"}, "shortest_distances_of_other_pairs_Å": {"Cu–Cu": 3.23}, "lowest_mixture_of_other_formulas": [{"formula": "C", "share_of_atoms": 0.382}, {"formula": "H2O", "space_group": "R-3", "share_of_atoms": 0.316, "formation_energy_eV_per_atom": -1.067, "structure_is_from": "the Materials Project"}, {"formula": "CH4", "space_group": "I-43m", "share_of_atoms": 0.197, "formation_energy_eV_per_atom": -0.258, "structure_is_from": "the Materials Project"}, {"formula": "CuS", "space_group": "R-3m", "share_of_atoms": 0.105, "formation_energy_eV_per_atom": -0.291, "structure_is_from": "our own calculations"}], "energy_above_that_mixture_meV_per_atom": 202}, "measured": ["Measured at 293 K: a = 3.966 Å, b = 19.103 Å, c = 6.423 Å and β = 124.71° (Veselska et al., Chem. Commun., 2017; COD 7120830). The relaxed volume is 6.3% smaller. In the measured cell, the relaxed fractional coordinates put every atom but H within 0.09 Å of its measured place, and every H within 0.38 Å. A measured place of H is often rough, above all where it was found with X-rays, which hardly see H and put it too near the atom that it is bonded to.", "Measured: volume 10.53 Å³/atom (293 K, diffraction)."], "notes_on_the_results": {"notes": ["DFT reaches this structure both by itself and after a learned potential has taken the relaxation's first steps. No distortion of lower symmetry was looked for, except any that an order of spins or orbitals brings, so the crystal may be unstable against one.", "Its volume ends 6% smaller than in the measured structure from which it began. The calculation leaves out thermal and zero-point expansion.", "Through its 3 S, Cu shares corners with 6 Cu (Cu–S–Cu 93 to 121°). That count leaves out C and O.", "The strongest bonds, judged by their lengths, form layers, and the shortest contact between those is H–H at 2.22 Å. Between atoms other than H it is C–O at 3.04 Å.", "The CuS in the mixture lies 8 meV per atom below a measured form, which is in space group P6_3/mmc (COD 9009723).", "No lower state came from starting with parallel or opposed spins.", "The band gap is direct, at Γ."]}, "run_times": {"relaxation_and_ground_state": ["The learned potential PET-MAD, first guess at the structure, which DFT may not use (38 atoms): 28 s on 4 vCPUs (AMD EPYC).", "r²SCAN+rVV10 single point, 3 runs (38 atoms, spin-polarised): from 14 s (20 k-points, light settings) to 16 s (24 k-points) on 16 vCPUs (AMD EPYC), summing to 45 s.", "r²SCAN+rVV10 single point (38 atoms, 20 k-points, light settings): 19 s on 4 vCPUs (AMD EPYC).", "r²SCAN+rVV10 relaxation, 5 runs (38 atoms): from 9 s (24 k-points, 2 steps) to 39 s (24 k-points, 12 steps) on 16 vCPUs (AMD EPYC), summing to 1.9 min.", "r²SCAN+rVV10 single point with band energies, 2 runs (38 atoms, 24 k-points): 9 s (bands at 5 k-points) and 23 s (bands at 75 k-points) on 16 vCPUs (AMD EPYC).", "Together these used 54 vCPU-minutes."]}}